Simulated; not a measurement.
{"formula": "Sc6Ga2CO", "space_group": "P4/mmm", "property": "surface energy and work function", "of": {"face": "(1 0 0)", "terminations": ["Sc4CO, with Sc2Ga2 at 2.20 Å beneath it as cut", "Sc2Ga2, with Sc4CO at 2.20 Å beneath it as cut"]}, "method": {"name": "r²SCAN on a slab", "program": "dft", "known_error": "In our r²SCAN tests, work functions were 0.2 eV too low on average and up to 0.7 (37 faces of 16 crystals), and five elements' mean surface energies within 21% of measurement; compounds' are untested."}, "notes": ["The surface stress is rough: in our test on one face of a metal, it went from 0.8 to 1.9 N/m with the mesh and the thickness.", "The cut breaks 20.6 Sc–Ga (3.08 to 3.15 Å), 20.6 Sc–Sc (3.11 to 3.12 Å), 2.6 Sc–C (2.20 Å) and 2.6 Sc–O (2.20 Å) bonds per nm², for the two new faces together.", "The slab's two sides differ, so its energy and stress are their means, and any pair of numbers is in the order of the terminations.", "The slab is bare and stoichiometric. A learned potential (PET-OMat) chose its cut and starting positions, from which r²SCAN relaxed it, with its middle held. A reconstruction may have been missed, and no other thickness was tried."], "structure": {"cell": {"a": 4.404, "c": 8.801}, "sites": [["Sc", "2e", 0, 0.5, 0.5], ["Sc", "2f", 0, 0.5, 0], ["Sc", "2g", 0, 0, 0.2495], ["Ga", "2h", 0.5, 0.5, 0.2555], ["C", "1a", 0, 0, 0], ["O", "1b", 0, 0, 0.5]], "relaxed_in": "r²SCAN", "starting_structure": "a calculated one from the Alexandria database", "slab": {"atoms": 30, "thickness_A": 13.2, "surface_cell": {"a": 4.4, "b": 8.8, "gamma": 90.0}}}, "values": {"mean_surface_energy_J_per_m2": 1.39, "work_function_eV": [3.42, 3.21], "mean_tensile_surface_stress_averaged_over_directions_N_per_m": 1.7, "outer_atoms_move_out_from_slab_middle_A": [{"Sc": {"least": -0.09, "greatest": 0.14}, "C": 0.03, "O": -0.03}, {"Sc": 0.03, "Ga": -0.28}]}, "ground_state": {"method": "r²SCAN", "program": "dft", "energy_above_hull_meV_per_atom": 23, "magnetic_order": "none"}, "notes_on_the_results": {"notes": ["The remaining notes are on the crystal's structure and ground state.", "The crystal lies 23 meV per atom above another structure of this formula, one built by analogy with a form of Sc₆Al₂CO, in space group Fm-3m."]}, "run_times": {"this_property": ["The learned potential PET-OMat, first guess at the structure, which DFT may not use (10 atoms): 9 s on 4 vCPUs (AMD EPYC).", "The learned potential PET-OMat, screening and relaxations of candidate slabs, 3 runs (at most 112 atoms): from 24 s (1 face) to 5.5 min (12 faces) on 16 vCPUs (AMD EPYC), summing to 6.9 min.", "r²SCAN relaxation in a fixed cell, 5 runs (cell with vacuum): from 26 s (30 atoms, 45 k-points, 4 steps) to 3.7 min (60 atoms, 20 k-points, 7 steps) on 16 vCPUs, summing to 7.3 min.", "r²SCAN single point, 9 runs: from 7 s (10 atoms, 1,352 k-points) to 1.7 min (60 atoms, 42 k-points, cell with vacuum) on 16 vCPUs, summing to 5.3 min.", "Together these used 5.2 vCPU-hours.", "These runs were for 5 cuts of its faces together."]}}